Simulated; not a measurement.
{"material": "amorphous Al₅₄Lu₄₆ oxynitride with 19% N", "family": "amorphous high-κ oxides", "design": {"base": "Al", "second": "Lu", "second_percent": 46, "third": null, "third_percent": 0, "fourth": null, "fourth_percent": 0, "nitrogen": 19}, "nominal_atomic_percent": {"Al": 22.79, "Lu": 19.41, "N": 10.98, "O": 46.82}, "method": "One cell of this glass, which learned potentials quenched from the melt and DFT then relaxed. One cell's values scatter about the glass's. Springs kept the hot anions from pairing. So fast a quench leaves more disorder than a real glass has, and the composition may really crystallise or unmix. VASP then calculated the cells in r²SCAN+rVV10 at one k-point, without spin. A cell counts as relaxed if no force is over 0.15 eV/Å. A learned potential proposes how the ions follow a strain or a field, and directions in which it slides are pinned. That can leave one cell's modulus a fifth too high. The moduli are Voigt's averages, an upper bound. Neighbours are counted within 1.32 times the cation's usual distance to its three nearest anions, and their means are over the cations. The mean bond length averages each kind of bond's median. The formation energy is from the elements' crystals and molecules, whose runs had their own cutoff and k-meshes, with no correction. The electrons' responses are plain r²SCAN's. The spectrum is of independent electrons on a finer mesh, with the empty bands raised by HSE06's shift. Tauc's line is fitted where α is 30,000 to 200,000 per cm, and no gap is given where it ends well below the cells' lowest transitions. The index is at 633 nm, from ε∞ in a finite field, with that spectrum's dispersion.", "check_against_measurements": {"summary": "Against measurements on dense films and bulk glasses of oxides and oxynitrides, this method's mean error, and its root-mean-square error in a change, were: density 1% low and 5% (45 cases); Young's modulus 18% low and 21% (29 cases); index 1% high and 3% (34 cases); dielectric constant κ 3% low and 37% (76 cases); Tauc gap 13% low and 23% (31 cases, and 1 with no value). Over amorphous materials of all sorts, they were 1% high and 2% for 50 bond lengths, and 1% high and 13% for 53 coordination numbers. No formation energy or thermal conductivity was compared.", "properties": {"density": {"bar": "met", "least_change_taken_as_resolved": "12%"}, "Young's modulus": {"bar": "missed, with an error in a change of 21% (23% among films), against a bar of 11% and 64% for predicting no change", "least_change_taken_as_resolved": "26%"}, "refractive index": {"bar": "missed, with an error in a change of 4.1% among films, against a bar of 3.5% and 19% for predicting no change", "least_change_taken_as_resolved": "7%"}, "dielectric constant κ": {"bar": "missed, with an error in a change of 37% (45% among films), against a bar of 15% and 90% for predicting no change", "least_change_taken_as_resolved": "57%"}, "Tauc gap": {"bar": "missed, with an error in a change of 23%, against a bar of 9% and 39% for predicting no change", "least_change_taken_as_resolved": "26%"}, "mean bond length": {"bar": "missed, with an error in a change of 2.7% among films, against a bar of 2% and 22% for predicting no change", "least_change_taken_as_resolved": "4%"}, "mean coordination number": {"bar": "missed, with an error in a change of 13% (15% among films), against a bar of 10% and 69% for predicting no change", "least_change_taken_as_resolved": "17%"}}}, "atoms_in_the_cell": {"Al": 23, "Lu": 20, "N": 11, "O": 48}, "density_g_per_cm3": 6.565, "youngs_modulus_gpa": 149.649, "mean_coordination": 5.093, "mean_bond_length_angstrom": 2.068, "formation_energy_ev_per_atom": -3.089, "static_dielectric_constant": 11.613, "refractive_index": 1.941, "tauc_gap_ev": 4.384, "bulk_modulus_gpa": 115.746, "shear_modulus_gpa": 58.251, "electronic_dielectric_constant": 3.658, "hse06_gap_between_levels_at_gamma_ev": 3.929, "failures": [], "structure_from_the_learned_potential": {"cubic_cell_side_angstrom": 10.889, "positions_angstrom": {"Al": [[9.15, 6.776, 0.429], [2.154, 3.358, 1.345], [3.433, 2.41, 4.245], [9.978, 2.429, 1.526], [0.243, 10.726, 0.934], [0.574, 6.556, 8.027], [10.73, 3.73, 7.383], [4.437, 8.839, 6.703], [7.748, 4.097, 10.66], [3.979, 2.761, 9.762], [0.942, 1.861, 9.783], [6.879, 10.723, 7.051], [8.821, 6.877, 3.756], [2.809, 6.302, 2.71], [2.46, 9.546, 3.1], [8.673, 0.488, 3.636], [7.467, 8.207, 6.289], [1.481, 6.259, 10.85], [0.267, 7.913, 2.096], [2.248, 0.029, 6.261], [4.578, 10.757, 8.898], [5.865, 1.781, 4.716], [2.694, 6.747, 5.715]], "Lu": [[9.098, 9.007, 8.872], [4.268, 0.562, 1.29], [8.13, 5.414, 8.02], [1.731, 9.329, 8.895], [3.088, 3.461, 7.02], [8.139, 9.739, 1.224], [6.642, 2.691, 2.019], [6.152, 2.887, 7.579], [0.668, 1.067, 3.585], [9.766, 1.007, 6.932], [7.48, 1.308, 10.004], [5.562, 5.552, 4.996], [0.541, 4.429, 4.429], [5.893, 8.808, 3.681], [6.271, 8.062, 9.487], [0.126, 9.026, 5.49], [8.356, 3.778, 4.623], [6.261, 6.114, 1.662], [3.953, 8.281, 0.838], [3.782, 6.059, 8.854]], "N": [[8.402, 2.734, 0.711], [0.692, 2.594, 0.583], [7.492, 1.872, 3.967], [1.374, 7.522, 6.694], [3.456, 10.229, 7.498], [7.259, 7.243, 4.721], [2.092, 7.93, 2.27], [4.522, 4.029, 8.6], [1.763, 10.121, 4.654], [9.874, 0.618, 2.13], [7.657, 7.472, 7.939]], "O": [[6.357, 0.724, 0.963], [9.646, 5.491, 4.449], [2.322, 5.213, 1.277], [10.274, 7.966, 3.661], [6.642, 4.564, 3.382], [6.225, 4.296, 0.619], [4.558, 6.472, 2.89], [2.452, 7.661, 10.276], [1.565, 5.552, 9.206], [10.861, 7.955, 8.98], [8.406, 6.645, 2.029], [0.856, 0.056, 10.131], [5.177, 1.493, 9.329], [6.171, 8.428, 1.51], [4.693, 1.555, 3.341], [2.197, 3.008, 3.161], [4.153, 9.748, 2.626], [10.173, 5.35, 7.753], [10.294, 3.05, 3.238], [10.865, 6.57, 0.86], [8.558, 5.561, 10.236], [7.514, 3.506, 9.026], [9.765, 3.011, 6.093], [4.67, 3.245, 5.256], [9.97, 0.297, 4.875], [7.818, 1.2, 7.771], [5.793, 1.064, 6.285], [8.794, 10.646, 10.201], [6.244, 10.108, 8.663], [1.766, 10.838, 1.973], [10.399, 9.116, 1.09], [5.048, 6.719, 10.626], [2.482, 1.703, 5.581], [7.664, 9.955, 3.352], [3.992, 10.058, 10.449], [0.661, 10.539, 7.169], [2.478, 2.24, 8.949], [4.037, 7.882, 5.255], [2.159, 5.818, 4.245], [6.064, 9.365, 6.071], [8.523, 9.732, 6.745], [3.642, 2.612, 0.632], [3.721, 5.542, 6.523], [7.031, 4.45, 6.314], [4.696, 7.769, 8.062], [1.235, 4.161, 6.43], [8.216, 8.113, 10.616], [10.714, 2.355, 8.471]]}}, "structure_relaxed_by_dft": {"cubic_cell_side_angstrom": 10.845, "positions_angstrom": {"Al": [[9.102, 6.782, 0.422], [2.123, 3.341, 1.351], [3.4, 2.404, 4.226], [9.924, 2.415, 1.531], [0.22, 10.673, 0.913], [0.591, 6.511, 7.995], [10.701, 3.75, 7.414], [4.421, 8.819, 6.656], [7.689, 4.06, 10.618], [3.998, 2.784, 9.758], [0.957, 1.848, 9.754], [6.859, 10.683, 7.0], [8.778, 6.873, 3.74], [2.785, 6.255, 2.703], [2.437, 9.49, 3.088], [8.636, 0.471, 3.627], [7.443, 8.19, 6.248], [1.455, 6.187, 10.797], [0.25, 7.86, 2.084], [2.215, 0.04, 6.24], [4.558, 10.727, 8.847], [5.811, 1.735, 4.702], [2.701, 6.707, 5.692]], "Lu": [[9.122, 9.017, 8.812], [4.211, 0.532, 1.249], [8.055, 5.429, 8.001], [1.785, 9.266, 8.879], [3.093, 3.438, 7.01], [8.099, 9.737, 1.221], [6.563, 2.653, 2.023], [6.153, 2.874, 7.524], [0.675, 1.055, 3.56], [9.751, 1.032, 6.893], [7.44, 1.306, 9.957], [5.549, 5.557, 4.984], [0.545, 4.369, 4.483], [5.854, 8.734, 3.634], [6.261, 8.091, 9.506], [0.102, 8.989, 5.484], [8.34, 3.768, 4.568], [6.239, 6.044, 1.589], [3.941, 8.198, 0.851], [3.786, 6.043, 8.815]], "N": [[8.342, 2.724, 0.745], [0.676, 2.568, 0.591], [7.45, 1.843, 3.978], [1.392, 7.496, 6.676], [3.446, 10.212, 7.442], [7.224, 7.189, 4.713], [2.063, 7.875, 2.277], [4.56, 4.022, 8.575], [1.754, 10.079, 4.639], [9.81, 0.598, 2.113], [7.633, 7.496, 7.913]], "O": [[6.336, 0.651, 0.959], [9.635, 5.496, 4.404], [2.299, 5.176, 1.278], [10.213, 7.974, 3.645], [6.597, 4.545, 3.336], [6.128, 4.2, 0.566], [4.534, 6.491, 2.809], [2.448, 7.571, 10.244], [1.562, 5.477, 9.16], [0.014, 7.901, 8.962], [8.357, 6.664, 2.021], [0.873, 0.049, 10.086], [5.154, 1.488, 9.327], [6.156, 8.391, 1.429], [4.64, 1.518, 3.328], [2.162, 3.004, 3.157], [4.124, 9.684, 2.61], [10.102, 5.356, 7.763], [10.229, 3.034, 3.236], [10.802, 6.509, 0.848], [8.381, 5.589, 10.239], [7.539, 3.465, 8.985], [9.814, 3.053, 6.045], [4.651, 3.212, 5.231], [9.936, 0.305, 4.854], [7.791, 1.206, 7.703], [5.721, 1.046, 6.278], [8.822, 10.657, 10.157], [6.236, 10.112, 8.627], [1.765, 10.778, 1.947], [10.36, 9.058, 1.07], [5.043, 6.652, 10.559], [2.405, 1.724, 5.553], [7.632, 9.891, 3.363], [3.94, 9.976, 10.361], [0.649, 10.495, 7.163], [2.5, 2.238, 8.937], [4.045, 7.84, 5.212], [2.187, 5.747, 4.246], [6.043, 9.34, 6.024], [8.509, 9.702, 6.676], [3.622, 2.602, 0.664], [3.755, 5.525, 6.497], [7.014, 4.452, 6.274], [4.677, 7.792, 8.04], [1.259, 4.246, 6.512], [8.23, 8.133, 10.551], [10.685, 2.348, 8.453]]}}, "run_times": ["melt and quench on the learned potential PET-MAD-S 1.6 (with VASP's single points, to correct its pressure), 6 runs (97 to 102 atoms): 7,724 to 9,796 s each on 4 vCPUs (AMD EPYC).", "r²SCAN+rVV10 relaxation in VASP, 6 runs (97 to 102 atoms): 1,129 to 4,183 s each on 16 vCPUs (AMD EPYC, Intel Xeon).", "r²SCAN response to a field in VASP, 4 runs (97 to 102 atoms): 2,115 to 3,963 s each on 16 vCPUs (AMD EPYC, Intel Xeon).", "r²SCAN+rVV10 force constants in VASP, 4 runs (97 to 102 atoms): 781 to 1,633 s each on 16 vCPUs (AMD EPYC).", "r²SCAN+rVV10 elastic constants in VASP, 6 runs (97 to 102 atoms): 1,300 to 2,760 s each on 16 vCPUs (AMD EPYC, Intel Xeon).", "HSE06 levels in VASP, 4 runs (97 to 102 atoms): 319 to 799 s each on 16 vCPUs (AMD EPYC, Intel Xeon).", "r²SCAN optical spectrum in VASP, 4 runs (97 to 102 atoms): 948 to 1,978 s each on 16 vCPUs (AMD EPYC, Intel Xeon)."]}